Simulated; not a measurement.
{"fragment": "Ti(C2H5)Cl3", "formula": "TiC2H5Cl3", "face": "γ-TiAl(110)", "about": "Part of a network of reactions for the thermal atomic layer deposition of TiAl on itself. The slab was cut from the crystal at rev-vdW-DF2's lattice (a = 2.808, c = 4.064 Å), and is 8.4 Å thick, with its lowest 57% of atoms held and Al outermost. Its indices are those of the usual four-atom cell, whose a is √2 times that one. In rev-vdW-DF2 it had the lowest surface energy, by only 1 to 3%, of 8 endings of 5 low-index faces that aren't polar, each in its smallest cell, at chemical potentials midway between those of the film's equilibria with its two neighbouring solids. In rev-vdW-DF2's tests of this slab with Cl, CO and an adatom, a finer k-mesh than the energies' moved an energy of adsorption by up to 0.02 eV (1.3%), a wider cell (where the site was the same) by 0.02 eV (1.4%), and more held layers by 0.09 eV (6.0%), where the percentages are of those energies' mean size. The film is taken to be this form of the crystal, though it may grow in another, or be amorphous. The clean slab has no moment in rev-vdW-DF2, but r²SCAN+rVV10 has a magnetic state that is 5 meV an atom lower, which isn't used.", "method": "Plane-wave PAW DFT. rev-vdW-DF2 made the structures and vibrations, from starts that learned potentials proposed, and r²SCAN+rVV10, optB88-vdW and RPBE are single points on those structures. optB88-vdW is close kin to rev-vdW-DF2, so their agreement shows little, and RPBE has no dispersion, so it binds large fragments too weakly. A star marks what is adsorbed. Each fragment is alone in its cell on a clean face, where a film that grows is crowded and rough. Energies are electronic, with no zero-point energy unless they say so. The slab is Al48Ti36, with its lowest 48 atoms held, in a cell of 1.37 nm² by 25 Å, with a dipole correction. Its k-mesh is 2×2 shifted for structures and 3×3 for energies, which are extrapolated from a Gaussian smearing of 0.2 eV. Each energy had a search for lower electronic states. rev-vdW-DF2's also tested for a magnet, and the other methods have spin only where it found one. Free molecules and solids were relaxed in rev-vdW-DF2 too, in cells and meshes of their own, and each method has one cutoff for them and the slab. Atoms count as bonded within 1.22 times the sum of their covalent radii plus 0.1 Å, and hollows of different stacking aren't told apart. Wavenumbers are with the slab held still, so by the reduced mass the stretch of a bond to one of its atoms is too low, by up to about half where that atom is much the lighter.", "search": "The learned potential PET-MAD relaxed 64 starts, which were made by docking it at random sites. It then tried 32 changes to the lowest. Another learned potential relaxed 96 more starts. DFT relaxed 3 of the proposed structures.", "known_errors": ["Against 9 binding energies of H, O and small molecules on Ru, Rh and Ir, derived from measurements, the mean absolute error was 0.33 eV (29% of the mean size) in rev-vdW-DF2, 0.49 (43%) in r²SCAN+rVV10, 0.33 (29%) in optB88-vdW and 0.29 (25%) in RPBE. In rev-vdW-DF2, all of them were too strong. RPBE's error is mostly that of NH₃ and two alkanes, which it binds too weakly or not at all. In rev-vdW-DF2, 7 differences between them of over 0.2 eV (0.61 on average) were 25% off, and 100% had the right sign. So rev-vdW-DF2 missed our pass mark (0.2 eV and 25%, with differences under 50% off and 85% right in sign). Trends between faces are barely tested. No measured case had a halogen, a precursor or a large ligand, or was on Mo or a compound.", "In all 26 whole reactions that were checked against tabulated enthalpies (of metal halides, carbonyls and RuO₄), all four methods put the way from the gaseous precursor to the film too far uphill, by a mean 1.6 to 1.9 eV a molecule (47% to 57% of the mean size). Their spread doesn't show this error, and how it's shared among the steps is unknown.", "A random 75 early fragments were searched again, about three times as hard and from another seed. In rev-vdW-DF2 that found a state over 0.1 eV lower (3% of a mean formation energy) in 6 of them, by at most 0.8 eV. The larger ones among them had had about 50 to 65 starts on PET-MAD, where later ones have 112."], "first_starts_that_became_something_else_on_PET-MAD": {"Ti(C2H5)Cl2* + Cl*": 4}, "formation_energy_eV": {"reaction": "Ti(solid) + 2 CH4(g) + 3 HCl(g) → Ti(C2H5)Cl3* + 3 H2(g)", "rev-vdW-DF2": -4.58, "r²SCAN+rVV10": -4.84, "optB88-vdW": -4.86, "RPBE": -2.93, "range": "1.93 eV, 45% of their mean size (0.28 eV without RPBE)", "signs": "agree"}, "in_rev-vdW-DF2": {"bonded": "Ti to 4 Al and 1 Ti; C to 1 Al; Cl to 1 Al (×3)", "bonds_to_the_slab_Å": {"Ti1–Ti(s)": [2.74], "Ti1–Al(s)": [2.74, 2.9, 2.95, 2.97], "C2–Al(s)": [2.19], "Cl9–Al(s)": [2.35], "Cl10–Al(s)": [2.36], "Cl11–Al(s)": [2.33]}, "own_bonds_Å": {"Ti1–C2": 2.36, "Ti1–H4": 2.1, "C2–C5": 1.54, "Ti1–Cl9": 2.44, "Ti1–Cl10": 2.44, "Ti1–Cl11": 2.48}, "bader_charge_e": -1.77, "bader_charges_e": {"Ti1": 1.19, "C2": -0.64, "C5": 0.02, "Cl9": -0.76, "Cl10": -0.76, "Cl11": -0.78}, "work_function_eV": {"clean": 4.29, "with_it": 4.46}, "d_band_centre_of_the_bonded_atoms_when_clean_eV": 1.13, "largest_move_of_a_slab_atom_Å": 0.2, "poses_and_their_eV_above_it_on_the_structures_mesh": [["Ti to 4 Al and 1 Ti; C to 1 Al; Cl to 1 Al (×3)", 0.0], ["Ti to 4 Al and 1 Ti; C to 1 Al; Cl to 1 Al (×3)", 0.03], ["Ti to 4 Al and 1 Ti; C to 1 Al; Cl to 1 Al (×3)", 0.07]], "structure_Å": "Ti1 0.00 0.00 1.55; C2 -1.62 1.53 2.36; H3 -1.22 2.55 2.41; H4 -1.01 0.98 3.12; C5 -3.06 1.48 2.89; H6 -3.70 2.20 2.35; H7 -3.50 0.48 2.78; H8 -3.09 1.76 3.96; Cl9 -1.61 -1.62 2.41; Cl10 1.58 1.67 2.36; Cl11 1.70 -1.58 2.43; Ti(s) 0.08 -0.05 -1.18; Al(s) 2.17 -1.46 0.14; Al(s) -2.02 -1.48 0.09; Al(s) 2.17 1.37 0.10; Al(s) -1.95 1.37 0.20"}, "run_times": ["a search for a fragment's poses with the learned potential PET-MAD (95 atoms): 429 s on 16 vCPUs (AMD EPYC).", "relaxations with a learned potential, and not DFT (95 atoms): 22 s on one shared H100.", "rev-vdW-DF2 relaxation of a slab, 4 runs (84 to 95 atoms): 24 to 551 s each on 16 vCPUs (AMD EPYC, Intel Xeon).", "rev-vdW-DF2 single point on a slab, with a search for lower electronic states, 3 runs (84 to 95 atoms): 22 to 607 s each on 16 vCPUs (AMD EPYC, Intel Xeon).", "r²SCAN+rVV10 single point on a slab, with a search for lower electronic states, 2 runs (84 to 95 atoms): 85 to 191 s each on 16 vCPUs (AMD EPYC).", "optB88-vdW single point on a slab, with a search for lower electronic states, 2 runs (84 to 95 atoms): 35 to 51 s each on 16 vCPUs (AMD EPYC).", "RPBE single point on a slab, with a search for lower electronic states, 2 runs (84 to 95 atoms): 26 to 51 s each on 16 vCPUs (AMD EPYC).", "rev-vdW-DF2 force constants of an adsorbate by finite differences in the DFT code, 2 runs (95 atoms): 507 to 1,471 s each on 16 vCPUs (AMD EPYC, Intel Xeon)."]}